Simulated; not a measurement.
{"formula": "Cu2GaBS4", "space_group": "I-4", "property": "band gap under pressure", "method": {"name": "r²SCAN, from cells of slightly less and more volume with the shape and atoms relaxed, at 0 K", "program": "dft", "known_error": "In our tests of r²SCAN on nine mostly stiff crystals without moments, the gap's dE/d ln V was on average 1.0 eV from the measured one and its dE/dP 7 meV per GPa, though a soft crystal's error per GPa can be many times that."}, "notes": ["The remaining notes are on the crystal's structure and ground state.", "r²SCAN puts Cu's and Ag's filled d levels too high, so such a compound's gap is typically 0.6 to 1.1 eV too narrow, and can close."], "caution": "Some of these results are doubtful; see the notes after them.", "structure": {"cell": {"a": 5.138, "c": 9.849}, "sites": [["Cu", "2a", 0, 0, 0], ["Cu", "2c", 0, 0.5, 0.25], ["Ga", "2b", 0, 0, 0.5], ["B", "2d", 0, 0.5, 0.75], ["S", "8g", 0.2184, 0.2778, 0.8627]], "relaxed_in": "r²SCAN", "starting_structure": "a calculated one from the Open Quantum Materials Database"}, "values": {"gap_slope_with_pressure_meV_per_GPa": null, "gap_slope_with_log_volume_eV": null, "least_direct_gap_slope_with_log_volume_eV": null, "hydrostatic_bulk_modulus_GPa": 101}, "ground_state": {"method": "r²SCAN", "program": "dft", "energy_above_hull_meV_per_atom": 9, "band_gap_eV": 2.2, "magnetic_order": "none"}, "notes_on_the_results": {"notes": ["With 2% less and more volume (steps of 0.02 in ln V), and the shape and atoms relaxed, the pressure changes by +2.12 and −1.93 GPa, which is a bulk modulus of 101 GPa. Each 1% of volume changes a by 0.35% and c by 0.29%.", "The r²SCAN gap changes by +17 meV when squeezed and by −133 meV when stretched. Those make no single slope. The squeezed side alone gives a dE/d ln V of −0.83 eV and the stretched side −6.67, and neither counts as a result.", "The least direct gap changes by +17 meV when squeezed and by −133 meV when stretched. Those make no single slope. The squeezed side alone gives a dE/d ln V of −0.83 eV and the stretched side −6.67, and neither counts as a result."]}, "run_times": {"this_property": ["r²SCAN relaxation in a fixed cell, 5 runs (8 atoms, 300 k-points): from 7 s (1 step) to 12 s (3 steps) on 16 vCPUs, summing to 50 s.", "r²SCAN single point with band energies, 3 runs (8 atoms, 75 k-points, bands at 24 k-points): 5 to 7 s each on 4 vCPUs (AMD EPYC), summing to 19 s.", "Together these used 15 vCPU-minutes."]}}